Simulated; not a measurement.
{"formula": "Ca5SnTe6", "space_group": "C2/m", "property": "phonon spectrum", "method": {"name": "harmonic phonons by finite displacements in r²SCAN+rVV10", "program": "The DFT code for the forces and phonopy 4.13 for the interpolation, with our own scripts for the force constants and sums", "known_error": "In our tests of r²SCAN on insulators without moments, the highest optical frequency at Γ, without any longitudinal shift, was typically 1.3% from the measured one (91 crystals) and the entropy at 298 K 1.2% (62), with nine in ten within about 6 and 4%, but one soft polar mode was 30% too low."}, "notes": ["The force constants are from frozen waves at 6 distinct wavevectors, on a superlattice that is at least 15 Å across.", "The LO–TO splitting is from Born charges and ε∞ found by perturbation theory with r²SCAN.", "The optical frequencies at Γ are without the shift of the longitudinal modes.", "The sums over the modes are given whether or not the crystal survives to each temperature, and leave out anharmonicity and thermal expansion.", "An instability between the calculated wavevectors could be missed, as could a weak one to a uniform strain.", "The Debye temperature is that of a Debye spectrum with the same mean frequency, and can lie far from the usual one, which rests on the sound waves.", "The dispersion's lines are in the reciprocal axes of the conventional cell, and run from Γ up to the wave that doubles the primitive cell. A point with * is interpolated, which is least sure for the lowest branches, and can make a real mode imaginary. At ζ = 0 the longitudinal modes have their shift for that direction.", "Wavevectors q are in the reciprocal axes of the conventional cell. After ≡ comes the shortest equivalent one.", "The values leave out spin–orbit coupling.", "The remaining notes are on the crystal's structure and ground state.", "The gap in r²SCAN+rVV10 is typically 20 to 30% too narrow, by our tests."], "structure": {"cell": {"a": 7.788, "b": 13.488, "c": 7.787, "beta": 109.47}, "sites": [["Ca", "2a", 0, 0, 0], ["Ca", "4g", 0, 0.3348, 0], ["Ca", "4h", 0, 0.1671, 0.5], ["Sn", "2d", 0, 0.5, 0.5], ["Te", "4i", 0.2492, 0, 0.7496], ["Te", "8j", 0.2495, 0.1669, 0.2494]], "relaxed_in": "r²SCAN+rVV10", "starting_structure": "a calculated one from the Alexandria database"}, "values": {"has_imaginary_modes": false, "highest_frequency_cm-1": 221, "optical_frequencies_at_gamma_cm-1": [65, 69, 70, 74, 75, 79, 81, 85, 86, 86, 90, 91, 93, 100, 100, 103, 105, 114, 148, 150, 151, 156, 156, 161, 164, 166, 166, 171, 176, 177, 184, 184, 211], "highest_longitudinal_frequency_at_gamma_cm-1": 221, "frequencies_at_zone_boundary_cm-1": {"q = (1, 0, 0) ≡ (0, 1, 0)": [44, 46, 51, 52, 63, 69, 71, 74, 77, 79, 82, 83, 87, 88, 90, 92, 93, 97, 103, 105, 114, 148, 150, 150, 156, 157, 163, 165, 166, 167, 171, 177, 184, 193, 209, 211], "q = (1/2, 1/2, 0)": [46, 50, 58, 60, 68, 69, 70, 73, 76, 79, 82, 85, 87, 89, 91, 94, 95, 99, 100, 101, 107, 152, 154, 155, 157, 161, 161, 164, 164, 168, 175, 181, 184, 189, 192, 206], "q = (1/2, 1/2, 1/2)": [50, 50, 53, 57, 58, 59, 62, 64, 72, 78, 84, 85, 86, 89, 91, 93, 101, 103, 104, 109, 114, 148, 149, 153, 155, 157, 162, 165, 167, 168, 169, 178, 186, 187, 199, 211], "q = (1, 0, 1/2) ≡ (0, 1, 1/2)": [52, 53, 57, 58, 62, 65, 70, 72, 75, 76, 77, 80, 85, 88, 88, 94, 99, 105, 107, 107, 112, 152, 153, 154, 157, 161, 161, 163, 165, 165, 178, 181, 184, 189, 191, 192], "q = (0, 0, 1/2)": [53, 53, 62, 62, 65, 70, 73, 75, 76, 77, 80, 81, 84, 87, 89, 90, 98, 100, 102, 102, 105, 152, 153, 153, 156, 156, 161, 164, 169, 169, 175, 176, 184, 184, 203, 221]}, "dispersion_cm-1": {"(ζ, 0, 0)": {"ζ = 0": [0, 0, 0, 65, 69, 70, 74, 79, 80, 81, 86, 86, 87, 91, 93, 96, 100, 100, 103, 105, 114, 148, 149, 151, 155, 159, 164, 164, 166, 171, 174, 176, 184, 184, 209, 215], "ζ = 1/2*": [51, 52, 56, 58, 69, 69, 70, 72, 74, 77, 80, 80, 85, 88, 89, 91, 98, 101, 104, 108, 108, 152, 154, 155, 155, 158, 161, 164, 164, 167, 178, 179, 186, 188, 188, 211], "ζ = 1": [44, 46, 51, 52, 63, 69, 71, 74, 77, 79, 82, 83, 87, 88, 90, 92, 93, 97, 103, 105, 114, 148, 150, 150, 156, 157, 163, 165, 166, 167, 171, 177, 184, 193, 209, 211]}, "(0, ζ, 0)": {"ζ = 0": [0, 0, 0, 65, 70, 71, 74, 75, 79, 81, 85, 86, 90, 91, 93, 95, 100, 101, 105, 105, 114, 148, 151, 152, 155, 157, 161, 166, 166, 171, 174, 177, 184, 184, 211, 214], "ζ = 1/2*": [24, 34, 46, 59, 60, 66, 70, 73, 75, 78, 82, 85, 89, 90, 92, 94, 99, 101, 107, 109, 113, 146, 152, 153, 154, 160, 163, 164, 167, 168, 171, 171, 188, 199, 202, 212], "ζ = 1": [44, 46, 51, 52, 63, 69, 71, 74, 77, 79, 82, 83, 87, 88, 90, 92, 93, 97, 103, 105, 114, 148, 150, 150, 156, 157, 163, 165, 166, 167, 171, 177, 184, 193, 209, 211]}, "(0, 0, ζ)": {"ζ = 0": [0, 0, 0, 65, 69, 71, 74, 76, 79, 81, 86, 86, 88, 91, 93, 97, 100, 100, 103, 105, 114, 148, 149, 151, 155, 157, 164, 165, 166, 171, 176, 176, 184, 184, 202, 221], "ζ = 1/4*": [31, 31, 42, 67, 68, 69, 75, 76, 79, 81, 81, 83, 85, 89, 90, 97, 101, 102, 103, 104, 105, 151, 151, 154, 155, 156, 163, 164, 168, 168, 177, 179, 183, 183, 202, 221], "ζ = 1/2": [53, 53, 62, 62, 65, 70, 73, 75, 76, 77, 80, 81, 84, 87, 89, 90, 98, 100, 102, 102, 105, 152, 153, 153, 156, 156, 161, 164, 169, 169, 175, 176, 184, 184, 203, 221]}}, "density_of_states": {"bin_width_cm-1": 20, "percent_of_modes": [0, 2, 8, 17, 20, 10, 0, 13, 17, 7, 4, 0]}, "mean_frequency_cm-1": 117, "mean_frequency_by_element_cm-1": {"Ca": 157, "Sn": 78, "Te": 91}, "debye_temperature_of_the_mean_frequency_K": 225, "widest_gap_cm-1": 30, "branch_groups": [{"branches": 21, "range_cm-1": [0, 114], "kinetic_energy_percent": {"Te": 77, "Sn": 14}}, {"branches": 15, "range_cm-1": [144, 221], "kinetic_energy_percent": {"Ca": 86, "Te": 13}}], "zero_point_energy_meV_per_atom": 21.8, "vibrational_free_energy_meV_per_atom": {"50 K": 21, "100 K": 14, "200 K": -12, "298 K": -50, "600 K": -211, "1000 K": -485}, "vibrational_entropy_J_per_K_mol_atoms": {"50 K": 6.5, "100 K": 17.4, "200 K": 32.5, "298 K": 42.0, "600 K": 59.1, "1000 K": 71.8}, "isochoric_heat_capacity_J_per_K_mol_atoms": {"50 K": 11.5, "100 K": 19.4, "200 K": 23.3, "298 K": 24.2, "600 K": 24.8, "1000 K": 24.9}, "isochoric_specific_heat_at_298_K_J_per_g_K": 0.268, "mean_on_site_force_constant_N_per_m": {"Ca": 62, "Sn": 49, "Te": 70}, "rms_displacement_along_one_axis_at_298_K_Å": {"Ca": 0.114, "Sn": 0.123, "Te": 0.106}, "rms_displacement_along_one_axis_at_0_K_Å": {"Ca": 0.055, "Sn": 0.046, "Te": 0.041}, "rms_displacement_by_axis_at_298_K_Å": {"Ca": {"a": 0.114, "b": 0.114, "c": 0.114}, "Sn": {"a": 0.123, "b": 0.124, "c": 0.123}, "Te": {"a": 0.105, "b": 0.105, "c": 0.106}}}, "ground_state": {"method": "r²SCAN+rVV10", "program": "dft", "energy_above_hull_meV_per_atom": 19, "magnetic_order": "none"}, "notes_on_the_results": {"notes": ["The zone's boundary is listed only where a wave doubles the cell. The softest mode there has 64% of its kinetic energy on Te, 25% on Sn and 11% on Ca."]}, "run_times": {"this_property": ["r²SCAN+rVV10 single point (12 atoms, 4×4×4 k-mesh): 13 s on 4 vCPUs (AMD EPYC).", "r²SCAN+rVV10 single point, 98 runs: from 9 s (12 atoms, 4×4×4 k-mesh) to 32 s (24 atoms, 32 k-points) on 16 vCPUs (AMD EPYC), summing to 37 min.", "r²SCAN DFPT permittivity and Born charges with their ground state (12 atoms, 36 k-points, further k-points of its own for the field's response): 25 s on 16 vCPUs (AMD EPYC).", "phonopy, phonon spectrum and thermal properties from given force constants (12 atoms): 2 s on 4 vCPUs (AMD EPYC).", "phonopy, phonon density of states from given force constants (12 atoms): 2 s on 4 vCPUs (AMD EPYC).", "phonopy, phonon dispersion from given force constants (12 atoms): 2 s on 4 vCPUs (AMD EPYC).", "Together these used 10 vCPU-hours."]}}